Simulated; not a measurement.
{"formula": "CsScGeCl6", "space_group": "P312", "property": "relaxed structure and formation energy", "method": {"name": "r²SCAN+rVV10", "program": "dft"}, "notes": ["A learned potential took the relaxation's first steps, and DFT finished it. No distortion of lower symmetry was looked for, except any that an order of spins or orbitals brings, so the crystal may be unstable against one.", "The hull is built from a list of measured and predicted phases of these elements, in the same method. Most of those were relaxed by a learned potential and then loosely by DFT, which in a few left the potential's cell as it was.", "In our tests the cohesive energies of 22 transition metals missed by 0.4 eV per atom on average, and a compound carries its elements' errors in proportion.", "Our list of phases has no other structure of this formula, so none was compared.", "The gap of a halide in r²SCAN+rVV10 is typically 25 to 35% too narrow, by our tests."], "values": {"formation_energy_eV_per_atom": -1.958, "energy_above_hull_meV_per_atom": 55, "cohesive_energy_eV_per_atom": 3.84, "band_gap_eV": 3.43, "gap_is_direct": true, "least_direct_gap_eV": 3.43, "density_g_per_cm3": 2.59, "volume_Å3_per_atom": 32.96, "magnetic_order": "none", "dimensions_of_bonding": 3, "is_polar": false, "nearest_neighbours_Å": {"Sc–Cl": 2.49, "Ge–Cl": 2.65, "Cs–Cl": 3.43}, "neighbours": {"Cs": "6 Cl at 3.43 Å [CsCl₆ octahedron, angles 77 to 105°]", "Sc": "6 Cl at 2.49 Å [ScCl₆ octahedron, angles 86 to 96°]", "Ge": "6 Cl at 2.65 Å [GeCl₆ octahedron, angles 80 to 96°]", "Cl": "1 Sc at 2.49 Å, 1 Ge at 2.65 Å (Sc–Cl–Ge 97°) and 1 Cs at 3.43 Å"}, "shortest_distances_of_other_pairs_Å": {"Sc–Ge": 3.87}, "lowest_mixture_of_other_formulas": [{"formula": "Cs3Sc2Cl9", "space_group": "R-3c", "share_of_atoms": 0.518, "formation_energy_eV_per_atom": -2.547, "structure_is_from": "the Materials Project"}, {"formula": "GeCl4", "space_group": "P2_1/c", "share_of_atoms": 0.278, "formation_energy_eV_per_atom": -1.155, "structure_is_from": "the Materials Project"}, {"formula": "ScCl3", "space_group": "R-3", "share_of_atoms": 0.148, "formation_energy_eV_per_atom": -2.51, "structure_is_from": "the Materials Project"}, {"formula": "Ge", "share_of_atoms": 0.056}], "energy_above_that_mixture_meV_per_atom": 55}, "structure": {"cell": {"a": 6.695, "c": 7.641}, "sites": [["Cs", "1a", 0, 0, 0], ["Sc", "1d", "1/3", "2/3", 0.5], ["Ge", "1f", "2/3", "1/3", 0.5], ["Cl", "6l", 0.0175, 0.3779, 0.3103]], "relaxed_in": "r²SCAN+rVV10", "before_relaxation": {"source": "a calculated one from the Alexandria database", "space_group": "P312", "cell": {"a": 6.844, "c": 7.721}, "sites": [["Cs", "1a", 0, 0, 0], ["Sc", "1d", "1/3", "2/3", 0.5], ["Ge", "1f", "2/3", "1/3", 0.5], ["Cl", "6l", 0.0186, 0.3869, 0.3104]]}}, "notes_on_the_results": {"notes": ["Through its 6 Cl, Sc shares edges with 3 Ge. Through its 6 Cl, Ge shares edges with 3 Sc. That count leaves out Cs.", "The formation energy is relative to bcc Cs, hcp Sc (ferromagnetic in r²SCAN+rVV10, unlike the real metal; the moments lower that metal by about 40 meV per Sc atom), diamond Ge and Cl₂ molecules.", "No moments survive from a start with parallel spins.", "The band gap is direct, at a point near k = (0.33, 0.33, 0.44). The conduction bands are as low at a point near k = (0.33, 0.33, 0.17), to within 0.01 eV. Here k is in the reciprocal axes of the conventional cell."], "on_the_method": {"known_error": "On compounds with a large volume per atom in our tests, it missed measured formation enthalpies by 0.06 eV per atom and volumes by 1.7% on average. Its competing phases and elements may have used any of our builds. Put on one zero, their energies agreed within 0.13 meV per atom in nine of ten, but about one magnetic run in fifty ended in another state."}}, "run_times": {"relaxation_and_ground_state": ["The learned potential PET-MAD, first guess at the structure, which DFT may not use (9 atoms): 12 s on 4 vCPUs (Intel Xeon).", "r²SCAN+rVV10 single point, 2 runs (9 atoms): 16 s (48 k-points, spin-polarised) and 16 s (150 k-points) on 4 vCPUs (Intel Xeon).", "r²SCAN+rVV10 relaxation (9 atoms, 48 k-points, 5 steps): 23 s on 4 vCPUs (Intel Xeon).", "r²SCAN+rVV10 single point with band energies, 2 runs (9 atoms, 48 k-points): 11 s (bands at 21 k-points) and 36 s (bands at 35 k-points) on 4 vCPUs (Intel Xeon).", "Together these used 7.6 vCPU-minutes."]}}